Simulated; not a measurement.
{"formula": "K2NaMnO4", "space_group": "Fddd", "property": "surface energy and band edges", "of": {"face": "(0 0 1)", "termination": "K, with Na at 0.31 Å beneath it as cut"}, "method": {"name": "r²SCAN+U (U = 1.7 eV on Mn) on a slab", "program": "dft", "known_error": "Magnets with a gap are untested, and on ten faces of other crystals ionisation energies were on average 0.8 eV too low in r²SCAN and 0.4 eV off in HSE06, and up to 1.7 and 1.1 too low. No slab in those tests had a U."}, "notes": ["The slab was started in the crystal's magnetic order, and no other was tried at the face.", "The moments are sizes, for each element's outermost atoms, however deep those lie. Each is within a sphere whose radius is about 0.4 of its atom's shortest bond, so a change in that bond at the face changes the value by that alone.", "The cut breaks 20.5 K–O (2.80 to 3.08 Å) and 6.8 Na–O (2.33 Å) bonds per nm², for the two new faces together.", "In the slab's middle, the orbitals that have a U started from the crystal's own filling. Near its faces they went on from a thinner slab's, which had started from that too. The free atoms were slightly shaken. The outer ions' other fillings weren't searched, and one may lie lower.", "The slab is bare and stoichiometric. A learned potential (PET-OMat) chose its cut and starting positions, from which r²SCAN+U relaxed it, with its middle held. A reconstruction may have been missed.", "The remaining notes are on the crystal's structure and ground state.", "In our tests on oxides, the gap in r²SCAN with a U missed measured ones by 0.5 eV on average, and was about as often too wide as too narrow.", "r²SCAN+U can choose the wrong magnetic order, or give one to a crystal that really has none."], "caution": "The crystal's structure or ground state is in some doubt; see the notes after the results.", "structure": {"origin_choice": 2, "cell": {"a": 10.355, "b": 11.293, "c": 17.022}, "sites": [["K", "16e", 0.3052, 0.125, 0.125], ["K", "16g", 0.125, 0.125, 0.5148], ["Na", "16g", 0.125, 0.125, 0.283], ["Mn", "16f", 0.125, 0.3819, 0.125], ["O", "32h", 0.0066, 0.03, 0.3811], ["O", "32h", 0.1157, 0.2947, 0.2058]], "relaxed_in": "r²SCAN+U (U = 1.7 eV on Mn)", "starting_structure": "a calculated one from the Materials Project", "slab": {"atoms": 96, "thickness_A": 25.5, "surface_cell": {"a": 7.66, "b": 7.66, "gamma": 95.0}}}, "values": {"surface_energy_J_per_m2": 0.47, "ionisation_energy_eV": 3.57, "electron_affinity_eV": 1.16, "gap_at_face_eV": 2.41, "tensile_surface_stress_averaged_over_directions_N_per_m": 0.0, "outer_atoms_move_out_from_slab_middle_A": {"K": -0.32}, "moment_within_spheres_of_topmost_atoms_μB": {"Mn": 1.54}, "their_moment_within_spheres_in_the_crystal_μB": {"Mn": 1.54}}, "ground_state": {"method": "r²SCAN+U", "program": "dft", "energy_above_hull_meV_per_atom": 0, "magnetic_order": "antiferromagnetic", "kind_of_order_is_decided_in_this_method": false}, "notes_on_the_results": {"notes": ["A calculation of the band edges in HSE06 failed.", "The remaining notes are on the crystal's structure and ground state.", "The magnetic order is undecided, since the lowest states are too close to rank with confidence.", "The gap depends on the order: in r²SCAN+U and on the same k-points, another state, with a net moment of 2.0 μB per formula unit, has a gap that is 0.32 eV narrower."]}, "run_times": {"this_property": ["The learned potential PET-OMat, first guess at the structure, which DFT may not use (32 atoms): 9 s on 4 vCPUs (AMD EPYC).", "The learned potential PET-OMat, screening and relaxations of candidate slabs, 5 runs: from 2.0 min (at most 96 atoms, 1 face) to 15 min (at most 200 atoms, 5 faces) on 16 vCPUs (AMD EPYC), summing to 38 min.", "r²SCAN+U relaxation in a fixed cell, 11 runs (spin-polarised): from 44 s (32 atoms, 3×3×3 k-mesh, 5 steps) to 6.6 min (160 atoms, 4 k-points, cell with vacuum, 6 steps) on 16 vCPUs, summing to 33 min.", "r²SCAN+U single point, 15 runs (spin-polarised): from 13 s (32 atoms, 3×3×3 k-mesh) to 4.4 min (160 atoms, 6 k-points, cell with vacuum) on 16 vCPUs (AMD EPYC), summing to 24 min.", "r²SCAN+U single point with band energies, 5 runs (spin-polarised): from 19 s (32 atoms, 16 k-points, bands at 1 k-point) to 15 min (160 atoms, 6 k-points, bands at 14 k-points, cell with vacuum) on 16 vCPUs, summing to 34 min.", "HSE06 single point (32 atoms, 16 k-points, spin-polarised): 94 s on 16 vCPUs (Intel Xeon).", "HSE06 single point, out of memory, 2 runs (96 atoms, 4 k-points, spin-polarised, cell with vacuum): 14 to 15 s each on 16 vCPUs (AMD EPYC).", "HSE06 single point, unfinished (64 atoms, 4 k-points, spin-polarised, cell with vacuum): 10 h on 16 vCPUs (AMD EPYC).", "HSE06 single point (64 atoms, 4 k-points, spin-polarised, cell with vacuum): 96 min on 32 vCPUs (Intel Xeon).", "Together these used 246 vCPU-hours.", "These runs were for 4 cuts of its faces together."]}}